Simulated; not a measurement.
{"conductor": "Ru (hcp)", "space_group": "P6_3/mmc (194)", "shape": "a free-standing (11-20) film", "atoms_in_the_bare_cut's_repeat": "Ru10", "cover_on_the_upper_face": "O", "nominal_thickness_nm_at_r²SCAN's_lattice": 0.68, "series": ["The (11-20) films of Ru (hcp), with O on the upper face", "Covers on the 0.68 nm (11-20) film of Ru (hcp)"], "about": "The ballistic conductance counts the channels that are open along the current, with the atoms at rest. It's the most that this perfect periodic structure could pass, with ideal contacts, and isn't a resistivity: a real line conducts far less once it's longer than a mean free path, and roughness can scatter its surface's states most.", "method": "Plane-wave PAW DFT in VASP, in r²SCAN, PBEsol and RPBE, at 450 eV, with the datasets O and Ru_pv, about 13 Å of vacuum and no dipole correction. The structure is r²SCAN's, and in PBEsol and RPBE it's scaled evenly to that method's own bulk volume, without being relaxed again. The self-consistent run, which gives the work function, has a Gaussian smearing of 0.06 eV, and k-points that span 60 Å or more. In its fixed potential we took the bands and their slopes at 220 k-points in r²SCAN. Our own script then continued each level linearly across its cell of that mesh, found the chemical potential at 300 K, and averaged the number of open channels over the electrons' energies. The bulk's values are calculated likewise, along the same direction. The nominal thickness is that of a layer that holds the conductor's atoms at the bulk's mean volume for an atom. The adsorption energy is over the bare film and half of a molecule of O2, at 0 K and with no zero-point energy, so a negative one binds. 1 fΩ m² is 10⁻¹⁵ Ω m², and one quantum is 77.5 µS.", "structure_found_by": "It's a flat cut through the crystal. It keeps r²SCAN's bulk lattice along its plane, in the shortest repeat. PBEsol relaxed all its atoms, both as cut and from a shaken start with no symmetry. The shaken one ended no lower, to within 5 meV, so r²SCAN then relaxed the other. Longer repeats and other packings weren't searched, so it needn't be the lowest form, and a real film might reconstruct or break up. One O atom in each repeat was then set on the upper face at 6 places in turn, and the whole film was shaken and relaxed in PBEsol. Those ended up to 0.43 eV apart, and r²SCAN relaxed the lowest, in any symmetry that it nearly had and that cost it no energy. It did the same for the next that was over 0.02 eV higher, and this is the lower of the two. Other coverages, other orders and starts beneath the face weren't tried. The cover has one atom in each repeat of the bare film, or 5.0 per nm². It's perfectly ordered, so it changes the bands but scatters nothing. Its atoms lie 4.3 Å apart, in rows that are 4.7 Å apart and run at 0° to [0001] and 90° to [1-100]. r²SCAN's relaxation has 0.1 eV of smearing, and k-points that span 40 Å or more. With those it also tried a start with parallel moments and one with mixed signs. The cell is 0.145 eV lower with moments, so it was relaxed again with them, and the other methods start from those. Each method's final run also started from larger moments, whose state is taken, with no further relaxation, if it's over 3 meV lower. Another magnetic order may be lower still. The bare film, with which it's compared, is magnetic.", "tests": "Our sums gave free electrons' exact conductance within 1% in one, two and three dimensions, but they can miscount at a node or a small gap, usually upwards, unless the mesh there is very fine. Several metals' bulk conductances are within about 1% of those that a second code, our DFT code, gave by another method, and CoSi's and CuAl2's within 3%. A finer mesh moved most tested bulks' by at most about 1%. In seven films, of Cu, Ru, Mo, NiAl, MoP, CoSi and NbAs, a cutoff of 600 eV, 5 Å more vacuum, denser k-points or a finer mesh for the bands moved r²SCAN's conductance by at most 1.1%, its excess energy by 0.4% and its work function by 0.03 eV (0.7%). ", "lab_check": "The conductance hasn't been checked against measurements. The work functions missed our check, on 24 clean faces of ten elements, in films of 1.5 nm or more, against Derry, Kern and Worth's recommended values (as arXiv:1902.07811 quotes them). On average r²SCAN's were 0.28 eV (5.9%) off, PBEsol's 0.20 eV (4.2%) and RPBE's 0.41 eV (8.7%), mostly too low, where our mark was 5%. Their changes between faces were 38 to 43% off, against a mark of 35%, though about 89% had the right sign.", "doubts": ["Some of these results are doubtful; see the notes after them."], "results": {"r²SCAN": {"ballistic_conductance_along": {"[0001]": {"in_quanta_of_2e2_over_h_per_nm_of_width": 7.13, "per_area_of_the_cross_section_per_fOhm_m2": 0.815, "the_bulk's_per_fOhm_m2": 1.68, "over_the_bulk's": 0.485, "over_the_bare_film's": 0.735, "quanta_with_the_chemical_potential_shifted_by_eV": {"-0.2": 7.52, "-0.1": 7.22, "+0.1": 7.21, "+0.2": 6.46}, "percent_in_the_up_spin": 50, "conductivity_over_the_bulk's_if_all_states_had_one_lifetime": 0.205}, "[1-100]": {"in_quanta_of_2e2_over_h_per_nm_of_width": 4.08, "per_area_of_the_cross_section_per_fOhm_m2": 0.467, "the_bulk's_per_fOhm_m2": 1.41, "over_the_bulk's": 0.332, "over_the_bare_film's": 0.673, "quanta_with_the_chemical_potential_shifted_by_eV": {"-0.2": 4.36, "-0.1": 4.06, "+0.1": 4.56, "+0.2": 4.08}, "percent_in_the_up_spin": 52, "conductivity_over_the_bulk's_if_all_states_had_one_lifetime": 0.0832}}, "density_of_states_at_the_chemical_potential_per_eV_and_atom_of_the_conductor": 0.974, "the_bulk's_density_of_states": 0.771, "mean_of_the_two_faces'_work_functions_eV": 4.54, "adsorption_energy_eV_per_atom": -2.6, "moments_in_the_atoms'_spheres_muB": {"least": -0.62, "most": 1.02, "sum": 0.71}}, "PBEsol": {"lengths_scaled_by": 0.9942, "ballistic_conductance_along": {"[0001]": {"in_quanta_of_2e2_over_h_per_nm_of_width": 8.36, "per_area_of_the_cross_section_per_fOhm_m2": 0.962, "the_bulk's_per_fOhm_m2": 1.69, "over_the_bulk's": 0.568, "over_the_bare_film's": 0.673, "quanta_with_the_chemical_potential_shifted_by_eV": {"-0.2": 6.77, "-0.1": 7.86, "+0.1": 8.84, "+0.2": 8.32}, "conductivity_over_the_bulk's_if_all_states_had_one_lifetime": 0.172}, "[1-100]": {"in_quanta_of_2e2_over_h_per_nm_of_width": 5.26, "per_area_of_the_cross_section_per_fOhm_m2": 0.606, "the_bulk's_per_fOhm_m2": 1.42, "over_the_bulk's": 0.427, "over_the_bare_film's": 0.737, "quanta_with_the_chemical_potential_shifted_by_eV": {"-0.2": 5.02, "-0.1": 5.05, "+0.1": 5.18, "+0.2": 5.25}, "conductivity_over_the_bulk's_if_all_states_had_one_lifetime": 0.106}}, "density_of_states_at_the_chemical_potential_per_eV_and_atom_of_the_conductor": 1.4, "the_bulk's_density_of_states": 0.777, "mean_of_the_two_faces'_work_functions_eV": 4.68, "adsorption_energy_eV_per_atom": -2.73, "moments_in_the_atoms'_spheres_muB": "none"}, "RPBE": {"lengths_scaled_by": 1.0099, "ballistic_conductance_along": {"[0001]": {"in_quanta_of_2e2_over_h_per_nm_of_width": 7.66, "per_area_of_the_cross_section_per_fOhm_m2": 0.868, "the_bulk's_per_fOhm_m2": 1.65, "over_the_bulk's": 0.526, "over_the_bare_film's": 0.645, "quanta_with_the_chemical_potential_shifted_by_eV": {"-0.2": 7.33, "-0.1": 7.5, "+0.1": 8.25, "+0.2": 8.1}, "percent_in_the_up_spin": 51, "conductivity_over_the_bulk's_if_all_states_had_one_lifetime": 0.191}, "[1-100]": {"in_quanta_of_2e2_over_h_per_nm_of_width": 5.0, "per_area_of_the_cross_section_per_fOhm_m2": 0.566, "the_bulk's_per_fOhm_m2": 1.38, "over_the_bulk's": 0.409, "over_the_bare_film's": 0.634, "quanta_with_the_chemical_potential_shifted_by_eV": {"-0.2": 5.07, "-0.1": 4.97, "+0.1": 4.81, "+0.2": 5.2}, "percent_in_the_up_spin": 52, "conductivity_over_the_bulk's_if_all_states_had_one_lifetime": 0.101}}, "density_of_states_at_the_chemical_potential_per_eV_and_atom_of_the_conductor": 1.34, "the_bulk's_density_of_states": 0.845, "mean_of_the_two_faces'_work_functions_eV": 4.43, "adsorption_energy_eV_per_atom": -2.2, "moments_in_the_atoms'_spheres_muB": {"least": -0.23, "most": 0.46, "sum": 0.43}}}, "agreement_on_the_conductance_per_area": {"[0001]": {"range_across_methods_as_percent_of_their_mean": 17, "it_is": "below the bulk's in every method"}, "[1-100]": {"range_across_methods_as_percent_of_their_mean": 25, "it_is": "below the bulk's in every method"}}, "inside_the_film": {"about": "In r²SCAN. The shares of the conductance along [0001] weigh each state by its projections on the atoms' spheres, which favour d orbitals.", "layers": 5, "spacings_of_the_top_layers_in_the_bulk_and_here_A": [[1.354, 1.201], [1.354, 1.405], [1.354, 1.341]], "the_cover": {"atoms_per_nm2": 5.0, "height_over_the_conductor's_highest_atom_A": 0.83, "bonds_within_1.25_times_its_shortest_A": {"Ru": [1.99, 2.04, 2.07]}, "percent_of_the_conductance": 1.2}, "percent_of_the_conductance_by_layer_from_the_top": [["Ru2", 17.7], ["Ru2", 18.5], ["Ru2", 19.6], ["Ru2", 20.2], ["Ru2", 22.8]]}, "structure_in_r²SCAN": {"repeat_A": [[4.2646, 0.0, 0.0], [0.0, 4.6915, 0.0]], "currents'_directions": {"[0001]": [1.0, 0.0, 0.0], "[1-100]": [0.0, 1.0, 0.0]}, "atoms_A": [["Ru", 3.241, 0.8, 7.576], ["Ru", 1.1, -0.719, 7.57], ["Ru", 3.236, 3.117, 8.812], ["Ru", 1.103, 1.658, 8.827], ["Ru", 3.24, 0.823, 10.166], ["Ru", 1.106, -0.752, 10.154], ["Ru", 3.208, 3.151, 11.511], ["Ru", 1.107, 1.641, 11.619], ["Ru", 3.245, 0.751, 12.771], ["Ru", 1.116, -0.661, 12.761], ["O", 0.74, 1.163, 13.597]], "their_moments_muB": [1.01, 1.03, 0.01, 0.07, 0.01, -0.08, -0.2, 0.07, -0.62, -0.56, 0.0]}, "notes_on_the_results": {"doubts": ["It has moments in r²SCAN, unlike the bulk in these runs. r²SCAN tends to overestimate a metal's moments, so they may be too large or spurious.", "The methods differ by over half on the largest moment, which is part of their spread."]}, "run_times": ["r²SCAN relaxation of a bulk crystal, in VASP, 2 runs (2 atoms): 24 to 67 s each on 16 vCPUs (AMD EPYC).", "r²SCAN bands of a bulk crystal, in VASP (2 atoms): 178 s on 16 vCPUs (AMD EPYC).", "PBEsol relaxation of a bulk crystal, in VASP, 2 runs (2 atoms): 9 to 29 s each on 16 vCPUs (AMD EPYC).", "PBEsol bands of a bulk crystal, in VASP (2 atoms): 74 s on 16 vCPUs (AMD EPYC).", "RPBE relaxation of a bulk crystal, in VASP, 2 runs (2 atoms): 18 to 44 s each on 16 vCPUs (AMD EPYC, Intel Xeon).", "RPBE bands of a bulk crystal, in VASP (2 atoms): 67 s on 16 vCPUs (AMD EPYC).", "PBEsol relaxation of a film, in VASP, 10 runs (10 to 11 atoms): 155 to 1,414 s each on 16 vCPUs (AMD EPYC, Intel Xeon).", "r²SCAN relaxation of a film, in VASP, 6 runs (10 to 11 atoms): 599 to 10,927 s each on 16 vCPUs (AMD EPYC, Intel Xeon).", "r²SCAN single point of a film, in VASP, 9 runs (10 to 11 atoms): 527 to 4,333 s each on 16 vCPUs (AMD EPYC, Intel Xeon).", "r²SCAN bands of a film, in VASP, 2 runs (10 to 11 atoms): 2,648 to 6,020 s each on 16 vCPUs (AMD EPYC).", "r²SCAN single point of a bulk crystal, in VASP (2 atoms): 169 s on 16 vCPUs (AMD EPYC).", "PBEsol bands of a film, in VASP, 2 runs (10 to 11 atoms): 855 to 2,696 s each on 16 vCPUs (Intel Xeon).", "PBEsol single point of a film, in VASP, 3 runs (10 to 11 atoms): 492 to 1,366 s each on 16 vCPUs (AMD EPYC, Intel Xeon).", "PBEsol single point of a bulk crystal, in VASP (2 atoms): 39 s on 16 vCPUs (Intel Xeon).", "RPBE bands of a film, in VASP, 2 runs (10 to 11 atoms): 1,141 to 3,304 s each on 16 vCPUs (AMD EPYC, Intel Xeon).", "RPBE single point of a film, in VASP, 3 runs (10 to 11 atoms): 448 to 1,411 s each on 16 vCPUs (Intel Xeon).", "RPBE single point of a bulk crystal, in VASP (2 atoms): 88 s on 16 vCPUs (AMD EPYC).", "r²SCAN relaxation of a film, in VASP, which ended unfinished (11 atoms): 5,620 s on 16 vCPUs (Intel Xeon).", "r²SCAN relaxation of a molecule, in VASP, 2 runs (2 atoms): 24 to 63 s each on 16 vCPUs (AMD EPYC).", "r²SCAN single point of a molecule, in VASP (2 atoms): 34 s on 16 vCPUs (AMD EPYC).", "PBEsol relaxation of a molecule, in VASP, 2 runs (2 atoms): 14 to 30 s each on 16 vCPUs (AMD EPYC).", "PBEsol single point of a molecule, in VASP (2 atoms): 14 s on 16 vCPUs (AMD EPYC).", "RPBE relaxation of a molecule, in VASP, 2 runs (2 atoms): 17 to 28 s each on 16 vCPUs (AMD EPYC).", "RPBE single point of a molecule, in VASP (2 atoms): 13 s on 16 vCPUs (AMD EPYC)."]}